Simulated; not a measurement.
{"formula": "CaLaCuS3", "space_group": "Pnma", "property": "orbital make-up of the electronic states", "method": {"name": "r²SCAN, with Löwdin's projections of the states", "program": "our DFT code", "known_error": "In our tests on 61 crystals, our DFT code and VASP agreed within 0.05 eV on a centre and 1 point on a share nine times in ten, but another choice of orbitals often changes a share by 10 to 60% of itself, and typically moves a centre by 0.1 eV, or by 0.3 for an early metal's d and 0.7 for a metal's p."}, "notes": ["Our DFT code projects the states on free atoms' orbitals, made orthogonal by Löwdin's method, and our own script averages over energy, so counts and shares are approximate.", "A shell's centre is the mean energy of the middle 80% of its filled states, over all its element's atoms, and its marks are the means around their 10% and 90% points. Its count includes its share of the bonds, so a formally empty shell has one too.", "Energies are from the valence-band top, and states are counted down to −12 eV, or −17 for La 5d and S 3p. A shell may have gaps between its marks, so its centre is a mean and needn't be a level. Weight in a distant band can pull a mark far out, and the centre too.", "The shares of the highest filled and the lowest empty state are means over any states that are degenerate with them. Those within 0.3 eV can differ, since a flatter band nearby can outweigh that state.", "The rest of the states lies in shells that aren't named, such as most elements' outer s, or in no orbital, as between the atoms. Most metals' empty p shells aren't projected on, so their neighbours' counts and shares take in part of that weight.", "The empty d shell of Ca is projected on for the shares, and not for the counts.", "The d shells of Ca and La are wide enough to take in part of the neighbours' states, so their weight in the filled states can be too high.", "The f shell of La is empty in the free atom, so its count is mixed in from other states, and its weight in the filled states depends much on the projection.", "r²SCAN puts the empty f levels of La too low, so their share of the lowest empty states can be too high.", "The remaining notes are on the crystal's structure and ground state.", "r²SCAN puts Cu's and Ag's filled d levels too high, so such a compound's gap is typically 0.6 to 1.1 eV too narrow, and can close."], "structure": {"cell": {"a": 8.011, "b": 3.996, "c": 15.922}, "sites": [["Ca", "4c", 0.0856, 0.25, 0.2227], ["La", "4c", 0.2484, 0.25, 0.9593], ["Cu", "4c", 0.1228, 0.25, 0.6343], ["S", "4c", 0.0103, 0.25, 0.4013], ["S", "4c", 0.1795, 0.25, 0.7774], ["S", "4c", 0.3812, 0.25, 0.571]], "relaxed_in": "r²SCAN", "starting_structure": "a calculated one from the Open Quantum Materials Database"}, "values": {"filled_shells": {"La 5d": {"electrons_per_atom": 1.8, "centre_eV": null, "lower_mark_eV": null, "upper_mark_eV": -0.8}, "La 4f": {"electrons_per_atom": 0.2, "centre_eV": -1.65, "lower_mark_eV": -3.8, "upper_mark_eV": -0.2}, "Cu 3d": {"electrons_per_atom": 9.7, "centre_eV": -1.73, "lower_mark_eV": -3.5, "upper_mark_eV": -0.4}, "S 3p": {"electrons_per_atom": 5.0, "centre_eV": -2.77, "lower_mark_eV": -4.4, "upper_mark_eV": -0.6}}, "shares_within_0.3_eV_of_the_valence_band_top_percent": {"S 3p": 49, "Cu 3d": 42, "La 5d": 3, "La 4f": 3, "Ca 3d": 1, "the rest": 3}, "shares_within_0.3_eV_of_the_conduction_band_bottom_percent": {"La 5d": 52, "Ca 3d": 13, "S 3p": 12, "La 4f": 10, "Cu 3d": 5, "the rest": 8}, "shares_of_the_highest_filled_state_percent": {"S 3p": 55, "Cu 3d": 33, "La 5d": 4, "La 4f": 4, "Ca 3d": 2, "the rest": 3}, "shares_of_the_lowest_empty_state_percent": {"La 5d": 39, "Ca 3d": 31, "S 3p": 13, "Cu 3d": 8, "La 4f": 2, "the rest": 7}}, "ground_state": {"method": "r²SCAN", "program": "our DFT code", "energy_above_hull_meV_per_atom": 26, "magnetic_order": "none"}, "notes_on_the_results": {"notes": ["Part of La 5d lies far down, among the s bands, which pull its lower mark down to −12.4 eV, and can pull its centre too, which comes out at −3.97 eV, so neither is given as a value."]}, "run_times": {"this_property": ["Our DFT code, r²SCAN single point with density of states, 2 runs (24 atoms, 63 k-points, 392-point k-mesh for the density of states): 45 to 58 s each on 16 vCPUs (AMD EPYC).", "Of these, the runs added for the analysis of the shells (methods run: r²SCAN) used 12 vCPU-minutes.", "Of these, the runs added for the analysis of the band edges (methods run: r²SCAN) used 15 vCPU-minutes.", "A calculation may also rest on runs that weren't added for it."]}}